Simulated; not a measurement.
{"formula": "K6BaO4", "space_group": "P6_3mc", "property": "relaxed structure and formation energy", "method": {"name": "r²SCAN", "program": "dft", "known_error": "On oxides and halides in our tests, it missed measured formation enthalpies by 0.07 eV per atom and volumes by 1% on average. Its competing phases and elements may have used any of our builds. Put on one zero, their energies agreed within 0.13 meV per atom in nine of ten, but about one magnetic run in fifty ended in another state."}, "notes": ["A learned potential took the relaxation's first steps, and DFT finished it. No distortion of lower symmetry was looked for, except any that an order of spins or orbitals brings, so the crystal may be unstable against one.", "The hull is built from a list of measured and predicted phases of these elements, in the same method. Most of those were relaxed by a learned potential and then loosely by DFT, which in a few left the potential's cell as it was.", "A label such as K1 counts that element's sites, in the structure's order.", "The formation energy is relative to bcc K, bcc Ba and O₂ molecules.", "The gap in r²SCAN is typically 20 to 30% too narrow, by our tests."], "structure": {"cell": {"a": 9.074, "c": 6.768}, "sites": [["K", "6c", 0.1358, 0.8642, 0], ["K", "6c", 0.461, 0.539, 0.3282], ["Ba", "2b", "1/3", "2/3", 0.7287], ["O", "2b", "1/3", "2/3", 0.0926], ["O", "6c", 0.1833, 0.8167, 0.6028]], "relaxed_in": "r²SCAN", "before_relaxation": {"source": "a guess, made by putting other elements into another crystal's structure, and relaxing or resizing it with learned potentials", "space_group": "P6_3mc", "cell": {"a": 9.064, "c": 6.832}, "sites": [["K", "6c", 0.1344, 0.8656, 0], ["K", "6c", 0.4599, 0.5401, 0.3292], ["Ba", "2b", "1/3", "2/3", 0.7323], ["O", "2b", "1/3", "2/3", 0.0931], ["O", "6c", 0.184, 0.816, 0.6031]]}}, "values": {"formation_energy_eV_per_atom": -1.424, "energy_above_hull_meV_per_atom": 32, "cohesive_energy_eV_per_atom": 3.11, "band_gap_eV": 2.31, "gap_is_direct": false, "least_direct_gap_eV": 2.43, "density_g_per_cm3": 3.0, "volume_Å3_per_atom": 21.94, "magnetic_order": "none", "dimensions_of_bonding": 3, "is_polar": true, "nearest_neighbours_Å": {"Ba–O": 2.46, "K–O": 2.56}, "neighbours": {"K1": "4 O (2 at 2.68, 1 at 2.79 and 1 at 3.17 Å) [KO₄, with angles of 86, 102, 109 and 137°]", "K2": "5 O (1 at 2.56, 2 at 2.88 and 2 at 3.27 Å) [KO₅ square pyramid; 1 more O at 3.69 Å]", "Ba": "4 O (1 at 2.46 and 3 at 2.51 Å) [BaO₄ tetrahedron]", "O1": "1 Ba at 2.46 Å and 6 K (3 at 2.56 and 3 at 3.17 Å)", "O2": "1 Ba at 2.51 Å and 7 K (5 at 2.68 to 2.88 and 2 at 3.27 Å)"}, "shortest_distances_of_other_pairs_Å": {"K–Ba": 3.3, "K–K": 3.38}, "lowest_mixture_of_other_formulas": [{"formula": "K2O", "space_group": "Fm-3m", "share_of_atoms": 0.818, "formation_energy_eV_per_atom": -1.167, "structure_is_from": "the Materials Project"}, {"formula": "BaO", "space_group": "Fm-3m", "share_of_atoms": 0.182, "formation_energy_eV_per_atom": -2.759, "structure_is_from": "the Materials Project"}], "energy_above_that_mixture_meV_per_atom": 32}, "notes_on_the_results": {"notes": ["Another structure of this formula, one built by analogy in space group P4_2/nmc, lies 32 meV per atom below the crystal. That structure has a formation energy of −1.456 eV per atom and 22.7 Å³ per atom, and is listed with 22 atoms in its primitive cell. On its own mesh of k-points, that structure's gap is 2.0 eV in r²SCAN.", "The relaxed crystal is itself among the listed phases, one built by analogy with a form of K₆MgO₄.", "No moments survive from a start with parallel spins.", "The band gap is indirect, from H to Γ. The least direct gap lies at Γ."]}, "run_times": {"relaxation_and_ground_state": ["The learned potential PET-MAD, first guess at the structure, which DFT may not use (22 atoms): 17 s on 4 vCPUs (Intel Xeon).", "r²SCAN single point, 2 runs (22 atoms): 52 s (96 k-points) and 65 s (36 k-points, spin-polarised) on 4 vCPUs (Intel Xeon).", "r²SCAN relaxation (22 atoms, 36 k-points, 6 steps): 10 s on 16 vCPUs (AMD EPYC).", "r²SCAN single point with band energies, 2 runs (22 atoms, 36 k-points): 21 s (bands at 41 k-points) and 22 s (bands at 19 k-points) on 16 vCPUs (Intel Xeon).", "Together these used 23 vCPU-minutes."]}}